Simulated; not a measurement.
{"formula": "Mg2GaVN4", "space_group": "Pmn2_1", "property": "surface energy and band edges", "of": {"face": "(1 1 0)", "termination": "Ga, with N at 0.13 Å beneath it as cut"}, "method": {"name": "r²SCAN on a slab, with HSE06 for the band edges that are marked so", "program": "dft", "known_error": "In our tests on ten faces, ionisation energies were on average 0.4 eV off in HSE06 and 0.8 in r²SCAN, and up to 1.1 and 1.7 too low (MgO), and seven faces' affinities 0.3 and 0.4 eV off on average, and up to 0.9 and 1.2; the surface energy is untested."}, "notes": ["The cut breaks 9.0 Mg–N (2.06 to 2.08 Å) and 4.5 Ga–N (1.97 Å) bonds per nm², for the two new faces together.", "The slab is bare and stoichiometric. A learned potential (PET-OMat) chose its cut and starting positions, from which r²SCAN relaxed it, with its middle held. A reconstruction may have been missed.", "The remaining notes are on the crystal's structure and ground state.", "The gap in r²SCAN is typically 20 to 30% too narrow, by our tests."], "values": {"surface_energy_J_per_m2": 1.4, "ionisation_energy_eV": 5.08, "electron_affinity_eV": 2.39, "ionisation_energy_hse06_eV": 5.54, "electron_affinity_hse06_eV": 1.91, "gap_at_face_eV": 2.69, "tensile_surface_stress_averaged_over_directions_N_per_m": -0.4, "outer_atoms_move_out_from_slab_middle_A": {"Ga": -0.35}}, "structure": {"cell": {"a": 6.43, "b": 5.715, "c": 5.151}, "sites": [["Mg", "4b", 0.2495, 0.1711, 0], ["Ga", "2a", 0, 0.3408, 0.4946], ["V", "2a", 0, 0.6642, 0.9921], ["N", "2a", 0, 0.3711, 0.1166], ["N", "2a", 0, 0.6503, 0.6464], ["N", "4b", 0.2395, 0.8167, 0.0913]], "relaxed_in": "r²SCAN", "starting_structure": "a calculated one from the Alexandria database", "slab": {"atoms": 80, "thickness_A": 21.4, "surface_cell": {"a": 5.15, "b": 8.6, "gamma": 90.0}}}, "ground_state": {"method": "r²SCAN", "program": "dft", "energy_above_hull_meV_per_atom": 31, "magnetic_order": "none"}, "run_times": {"this_property": ["The learned potential PET-OMat, first guess at the structure, which DFT may not use (16 atoms): 9 s on 4 vCPUs (AMD EPYC).", "The learned potential PET-OMat, screening and relaxations of candidate slabs, 3 runs (at most 128 atoms): from 1.7 min (1 face) to 6.9 min (13 faces) on 16 vCPUs, summing to 12 min.", "r²SCAN relaxation in a fixed cell, 6 runs (cell with vacuum): from 22 s (32 atoms, 12 k-points, 5 steps) to 78 s (96 atoms, 6 k-points, 6 steps) on 16 vCPUs (Intel Xeon), summing to 5.0 min.", "r²SCAN single point, 7 runs: from 17 s (16 atoms, 80 k-points) to 40 s (32 atoms, 16 k-points, cell with vacuum) on 4 vCPUs (Intel Xeon), summing to 2.9 min.", "r²SCAN single point, 9 runs: from 19 s (48 atoms, 12 k-points, cell with vacuum) to 4.0 min (48 atoms, 110 k-points, cell with vacuum) on 16 vCPUs (Intel Xeon), summing to 10 min.", "r²SCAN single point with band energies, 3 runs (bands at 22 k-points, cell with vacuum): from 74 s (48 atoms, 16 k-points) to 2.7 min (80 atoms, 12 k-points) on 16 vCPUs (Intel Xeon), summing to 6.5 min.", "r²SCAN single point with band energies, 2 runs (16 atoms, bands at 1 k-point): 13 s (36 k-points) and 15 s (54 k-points) on 4 vCPUs (Intel Xeon).", "HSE06 single point with band energies (16 atoms, 54 k-points, bands at 6 k-points): 32 s on 16 vCPUs (Intel Xeon).", "HSE06 single point, 3 runs (6 k-points, cell with vacuum): from 45 s (32 atoms) to 1.9 min (64 atoms) on 16 vCPUs, summing to 4.6 min.", "Together these used 11 vCPU-hours.", "These runs were for 4 cuts of its faces together."]}}